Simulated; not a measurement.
{"formula": "La5AgSi2", "space_group": "I4/mcm", "property": "Bader charges", "method": {"name": "r²SCAN, with Bader's analysis of the density", "program": "our DFT code", "known_error": "In our tests on over 100 crystals, our DFT code's and VASP's mean charges of an element differed by 0.01 e in the median, and by about 0.3 e at most, in perchlorates, where our DFT code's match a calculation with all the electrons."}, "notes": ["A Bader charge is not an oxidation state: in a salt it's usually smaller, and in an alloy it also counts how the atoms share the space.", "Our own script averages the atoms' charges, and gives any maximum of the density on a bond between two like atoms of a non-metal or metalloid to those atoms.", "Electrons between the atoms, as in an electride, count as an atom's unless the density has a maximum there."], "caution": "The crystal's structure or ground state is in some doubt; see the notes after the results.", "structure": {"cell": {"a": 7.894, "c": 15.349}, "sites": [["La", "4c", 0, 0, 0], ["La", "16l", 0.1764, 0.6764, 0.1395], ["Ag", "4a", 0, 0, 0.25], ["Si", "8h", 0.3885, 0.8885, 0]], "relaxed_in": "r²SCAN", "starting_structure": "a calculated one from the Alexandria database"}, "values": {"mean_charges_e": {"La": 1.0, "Ag": -1.76, "Si": -1.63}, "mean_basin_volumes_Å3": {"La": 28.7, "Ag": 37.8, "Si": 28.9}}, "ground_state": {"method": "r²SCAN", "program": "our DFT code", "energy_above_hull_meV_per_atom": 24, "magnetic_order": "antiferromagnetic", "kind_of_order_is_decided_in_this_method": false}, "notes_on_the_results": {"notes": ["The remaining notes are on the crystal's structure and ground state.", "The magnetic order is undecided, since the lowest states are too close to rank with confidence. DFT often gives a metal weak moments that the real one lacks, so this one's may not be real."]}, "run_times": {"this_property": ["Our DFT code, r²SCAN single point with Bader charges, 2 runs (32 atoms, 100 k-points, spin-polarised): 2.0 to 2.5 min each on 16 vCPUs (AMD EPYC)."]}}